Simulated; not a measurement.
{"formula": "AgScSnS4", "space_group": "Imma", "property": "surface energy and band edges", "of": {"face": "(0 0 1)", "terminations": ["half a plane of Ag, with 2 S at 1.11 Å beneath it as cut", "half a plane of Ag, with Sn2S4 at 1.45 Å beneath it as cut"]}, "method": {"name": "r²SCAN on a slab", "program": "dft"}, "notes": ["The cut leaves half of one plane on each side, and a face that ends in a whole plane can have very different values.", "The cut breaks 3.5 Ag–S (2.48 to 2.53 Å), 3.5 Sc–S (2.63 Å) and 3.5 Sn–S (2.56 Å) bonds per nm², for the two new faces together.", "The slab's two sides differ, so its energy and stress are their means, and any pair of numbers is in the order of the terminations.", "The slab is bare and stoichiometric. A learned potential (PET-OMat) chose its cut.", "The values leave out spin–orbit coupling.", "The remaining notes are on the crystal's structure and ground state.", "r²SCAN puts Cu's and Ag's filled d levels too high, so such a compound's gap is typically 0.6 to 1.1 eV too narrow, and can close."], "caution": "Some of these results are doubtful; see the notes after them.", "structure": {"cell": {"a": 7.577, "b": 7.634, "c": 10.777}, "sites": [["Ag", "4e", 0, 0.25, 0.6343], ["Sc", "4c", 0.25, 0.25, 0.25], ["Sn", "4a", 0, 0, 0], ["S", "8h", 0, 0.0203, 0.2373], ["S", "8i", 0.2323, 0.25, 0.0065]], "relaxed_in": "r²SCAN", "starting_structure": "a calculated one from the Alexandria database", "slab": {"atoms": 84, "thickness_A": 16.2, "surface_cell": {"a": 7.63, "b": 15.15, "gamma": 90.0}}}, "values": {"mean_surface_energy_J_per_m2": null, "ionisation_energy_eV": null, "electron_affinity_eV": null}, "ground_state": {"method": "r²SCAN", "program": "dft", "energy_above_hull_meV_per_atom": 0, "magnetic_order": "none"}, "notes_on_the_results": {"notes": ["As cut, the slab seems to have an electric field inside, from a polar cut or from charge that passes between its sides, and it wasn't relaxed. Another termination of this face needn't have one. Such a field tilts a slab's levels, and makes its energy depend on its thickness. So its figures are unreliable, and none is given as a value."], "on_the_method": {"known_error": "None applies, since it gives no value."}}, "run_times": {"this_property": ["The learned potential PET-OMat, first guess at the structure, which DFT may not use (14 atoms): 10 s on 4 vCPUs (AMD EPYC).", "The learned potential PET-OMat, screening and relaxations of candidate slabs, 4 runs (at most 128 atoms): from 80 s (1 face) to 8.5 min (12 faces) on 16 vCPUs (AMD EPYC), summing to 14 min.", "r²SCAN single point, 23 runs: from 17 s (28 atoms, 56 k-points) to 3.7 min (84 atoms, 40 k-points, cell with vacuum) on 16 vCPUs (AMD EPYC), summing to 27 min.", "r²SCAN single point, 5 runs: from 22 s (14 atoms, 112 k-points) to 58 s (28 atoms, 16 k-points, cell with vacuum) on 4 vCPUs (AMD EPYC), summing to 2.8 min.", "r²SCAN relaxation in a fixed cell, 7 runs (cell with vacuum): from 23 s (28 atoms, 9 k-points, 6 steps) to 3.0 min (84 atoms, 6 k-points, 11 steps) on 16 vCPUs (AMD EPYC), summing to 11 min.", "r²SCAN single point with band energies, 2 runs (cell with vacuum): 41 s (42 atoms, 16 k-points, bands at 16 k-points) and 2.9 min (84 atoms, 8 k-points, bands at 17 k-points) on 16 vCPUs (AMD EPYC).", "r²SCAN single point with band energies, 2 runs (14 atoms, bands at 1 k-point): 13 s (48 k-points) and 15 s (4×4×4 k-mesh) on 4 vCPUs (AMD EPYC).", "HSE06 single point with band energies (14 atoms, 48 k-points, bands at 1 k-point): 20 s on 16 vCPUs (AMD EPYC).", "HSE06 single point (14 atoms, 48 k-points): 69 s on 16 vCPUs (AMD EPYC).", "HSE06 single point, 3 runs (cell with vacuum): from 75 s (28 atoms, 9 k-points) to 6.2 min (56 atoms, 6 k-points) on 16 vCPUs (AMD EPYC), summing to 13 min.", "Together these used 19 vCPU-hours.", "These runs were for 6 cuts of its faces together."]}}